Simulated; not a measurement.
{"formula": "Ba2GeO4", "space_group": "P2_1/c", "property": "surface energy and band edges", "of": {"face": "(0 0 1)", "termination": "Ba, with O at 0.23 Å beneath it as cut"}, "method": {"name": "r²SCAN on a slab, with HSE06 for the band edges that are marked so", "program": "dft", "known_error": "In our tests on ten faces, ionisation energies were on average 0.4 eV off in HSE06 and 0.8 in r²SCAN, and up to 1.1 and 1.7 too low (MgO), and seven faces' affinities 0.3 and 0.4 eV off on average, and up to 0.9 and 1.2; the surface energy is untested."}, "notes": ["The cut breaks 17.5 Ba–O (2.67 to 2.98 Å) bonds per nm², for the two new faces together.", "The slab is bare and stoichiometric. A learned potential (PET-OMat) chose its cut and starting positions, from which r²SCAN relaxed it, with its middle held. A reconstruction may have been missed.", "The remaining notes are on the crystal's structure and ground state.", "The gap in r²SCAN is typically 20 to 30% too narrow, by our tests."], "caution": "Some of these results are doubtful; see the notes after them.", "values": {"surface_energy_J_per_m2": 0.65, "ionisation_energy_eV": 4.43, "electron_affinity_eV": -0.45, "ionisation_energy_hse06_eV": 5.16, "electron_affinity_hse06_eV": -0.67, "tensile_surface_stress_averaged_over_directions_N_per_m": 0.6, "outer_atoms_move_out_from_slab_middle_A": {"Ba": -0.17}}, "structure": {"cell": {"a": 6.01, "b": 7.61, "c": 11.832, "beta": 118.13}, "sites": [["Ba", "4e", 0.0355, -0.0012, 0.3028], ["Ba", "4e", 0.3192, 0.658, 0.5793], ["Ge", "4e", 0.336, 0.2209, 0.5805], ["O", "4e", 0.1459, 0.1805, 0.1399], ["O", "4e", 0.231, 0.1826, 0.9269], ["O", "4e", 0.299, 0.5074, 0.073], ["O", "4e", 0.3457, 0.7222, 0.3249]], "relaxed_in": "r²SCAN", "starting_structure": "a calculated one from the Alexandria database", "slab": {"atoms": 56, "thickness_A": 20.9, "surface_cell": {"a": 6.01, "b": 7.61, "gamma": 90.0}}}, "ground_state": {"method": "r²SCAN", "program": "dft", "energy_above_hull_meV_per_atom": 0, "magnetic_order": "none"}, "notes_on_the_results": {"notes": ["The slab's lowest empty level lies 0.9 eV below the crystal's conduction band. It isn't counted as a state of the face, since it is bound by under 0.7 eV, if at all, and so probably spreads into the vacuum.", "The surface stress isn't converged with thickness: a thinner slab gives 0.3 N/m."]}, "run_times": {"this_property": ["The learned potential PET-OMat, first guess at the structure, which DFT may not use (28 atoms): 13 s on 4 vCPUs (AMD EPYC).", "The learned potential PET-OMat, screening and relaxations of candidate slabs, 3 runs (at most 128 atoms): from 3.4 min (1 face) to 18 min (14 faces) on 16 vCPUs (AMD EPYC), summing to 26 min.", "r²SCAN relaxation in a fixed cell, 6 runs (cell with vacuum): from 12 s (28 atoms, 9 k-points, 6 steps) to 91 s (84 atoms, 6 k-points, 6 steps) on 16 vCPUs, summing to 4.1 min.", "r²SCAN single point, 5 runs (28 atoms): from 26 s (32 k-points) to 46 s (12 k-points, cell with vacuum) on 4 vCPUs (Intel Xeon), summing to 2.7 min.", "r²SCAN single point, 7 runs (cell with vacuum): from 10 s (56 atoms, 4 k-points) to 31 s (84 atoms, 8 k-points) on 16 vCPUs, summing to 2.5 min.", "r²SCAN single point with band energies, 3 runs (cell with vacuum): from 64 s to 1.7 min (both of those: 84 atoms, 8 k-points, bands at 17 k-points) on 16 vCPUs, summing to 4.4 min.", "r²SCAN single point with band energies, 2 runs (28 atoms, bands at 1 k-point): 17 s (12 k-points) and 17 s (18 k-points) on 4 vCPUs (Intel Xeon).", "HSE06 single point with band energies (28 atoms, 12 k-points, bands at 1 k-point): 29 s on 16 vCPUs (AMD EPYC).", "HSE06 single point, 3 runs (cell with vacuum): from 14 s (28 atoms, 4 k-points) to 3.8 min (56 atoms, 4 k-points) on 16 vCPUs, summing to 4.7 min.", "Together these used 12 vCPU-hours.", "These runs were for 3 cuts of its faces together."]}}